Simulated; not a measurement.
{"formula": "ScTiAl", "space_group": "P6_3/mmc", "property": "magnetic ground state among collinear orders", "method": {"name": "r²SCAN", "program": "dft", "known_error": "On metals with no moment on V to Ni or in an f shell in our tests, it told rightly whether a magnet has a net moment or is an antiferromagnet in 4 of 7, gave moments to 7 of 18 that have no magnetic order, and made weak magnets' moments several times too large. Its competing phases and elements may have used any of our builds. Put on one zero, their energies agreed within 0.13 meV per atom in nine of ten, but about one magnetic run in fifty ended in another state."}, "notes": ["The moments are spins alone, and a site's is that within a sphere whose radius is about 0.4 of its atom's shortest bond.", "The polarisation is averaged over about 0.1 eV.", "r²SCAN can give a metal moments that are too large, or that the real one lacks, and can choose the wrong order."], "caution": "Some of these results are doubtful; see the notes after them.", "values": {"magnetic_order": "ferromagnetic", "kind_of_order_is_decided_in_this_method": true, "net_moment_μB_per_formula_unit": 1.83, "magnetisation_T": 0.37, "site_moments_μB": {"Sc": 0.37, "Ti": 0.95, "Al": -0.06}, "spin_polarisation_at_fermi_level_percent": 12, "list_of_orders": [{"order": "parallel spins", "energy_meV_per_magnetic_atom": 0}, {"order": "spins opposed in none of the Sc–Ti pairs at 3.10 Å and half of the Ti–Ti pairs at 4.01 Å (0.4 μB on only half of the Sc)", "energy_meV_per_magnetic_atom": 48}, {"order": "spins opposed in 2/3 of the Ti–Ti pairs at 4.01 Å (0.1 μB on Sc)", "energy_meV_per_magnetic_atom": 60}]}, "structure": {"cell": {"a": 4.731, "c": 5.862}, "sites": [["Sc", "2a", 0, 0, 0], ["Ti", "2c", "1/3", "2/3", 0.25], ["Al", "2d", "1/3", "2/3", 0.75]], "relaxed_in": "r²SCAN", "starting_structure": "a calculated one from the Alexandria database"}, "ground_state": {"method": "r²SCAN", "program": "dft", "energy_above_hull_meV_per_atom": 61}, "notes_on_the_results": {"notes": ["By their coarse meshes of k-points, the list's energies can be several meV off.", "This is the lowest state found from 11 collinear starts. The list's distances and energies, per Ti, are from rougher runs with fewer k-points, on the structure relaxed from parallel spins. With the two compared states relaxed and with the full k-points, the best other state lies 45 meV per Ti higher. The list leaves out further states, from +75 up."]}}